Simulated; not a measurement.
{"formula": "ScPtSi", "space_group": "Pnma", "property": "electric field gradients and quadrupole couplings", "method": {"name": "r²SCAN", "program": "dft", "known_error": "In our tests on 74 crystals, 83 quadrupole couplings of various elements lay typically 10% from the measured ones, and within 25% four times in five, though small ones can be far off."}, "notes": ["The gradients are for atoms at rest. Vzz is the tensor's principal value of largest size. A coupling is the size of eQVzz/h, for the isotope's tabulated quadrupole moment Q (Stone, IAEA, INDC(NDS)-0833, 2021).", "Spin–orbit coupling is left out, which can move the gradients at and beside Pt. In our tests it moved some heavy elements' by next to nothing, and Bi's in Bi₂Se₃ by over half."], "caution": "Some of these results are doubtful; see the notes after them.", "values": {"sites": {"Sc": {"Vzz_1e21_V_per_m2": 0.17, "asymmetry": 0.97, "Vzz_axis": "at 65° to its shortest bond (to Pt)", "isotope": "45Sc", "quadrupole_coupling_size_MHz": 0.917, "highest_NQR_line_MHz": 0.177}, "Pt": {"Vzz_1e21_V_per_m2": null}, "Si": {"Vzz_1e21_V_per_m2": 2.59, "asymmetry": 0.24}}}, "structure": {"cell": {"a": 6.61, "b": 4.138, "c": 7.27}, "sites": [["Sc", "4c", 0.0023, 0.25, 0.2011], ["Pt", "4c", 0.2995, 0.25, 0.9159], ["Si", "4c", 0.1912, 0.25, 0.5923]], "relaxed_in": "r²SCAN", "starting_structure": "a calculated one from the Materials Project"}, "ground_state": {"method": "r²SCAN", "program": "dft", "energy_above_hull_meV_per_atom": 0, "magnetic_order": "none"}, "notes_on_the_results": {"notes": ["In 10²¹ V/m², Vzz comes out as +16.8 (asymmetry 0.16) at Pt. That isn't given as a value, since it's what is left of large parts that cancel, on which our codes have disagreed.", "At Si, a coarser mesh of k-points may change the gradient by up to a quarter, or by 0.04 × 10²¹ V/m² where it is small.", "Where the asymmetry is near 1, Vzz's sign and axis say little."]}, "run_times": {"this_property": ["r²SCAN single point with electric field gradients (12 atoms, 924 k-points): 6 s on 16 vCPUs (AMD EPYC).", "r²SCAN single point with electric field gradients (12 atoms, 450 k-points): 13 s on 4 vCPUs (AMD EPYC).", "Together these used 2.5 vCPU-minutes."]}}